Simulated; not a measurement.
{"material": "amorphous Si₇₀K₃₀ oxide", "family": "silicate glasses and oxynitrides", "design": {"base": "Si", "second": "K", "second_percent": 30, "third": null, "third_percent": 0, "fourth": null, "fourth_percent": 0, "nitrogen": 0}, "nominal_atomic_percent": {"K": 11.76, "O": 60.78, "Si": 27.45}, "method": "One cell of this glass, which learned potentials quenched from the melt and DFT then relaxed. One cell's values scatter about the glass's. Springs kept the hot anions from pairing. So fast a quench leaves more disorder than a real glass has, and the composition may really crystallise or unmix. VASP then calculated the cells in r²SCAN+rVV10 at one k-point, without spin. A cell counts as relaxed if no force is over 0.15 eV/Å. A learned potential proposes how the ions follow a strain or a field, and directions in which it slides are pinned. That can leave one cell's modulus a fifth too high. The moduli are Voigt's averages, an upper bound. Neighbours are counted within 1.32 times the cation's usual distance to its three nearest anions, and their means are over the cations. The mean bond length averages each kind of bond's median. The formation energy is from the elements' crystals and molecules, whose runs had their own cutoff and k-meshes, with no correction. The electrons' responses are plain r²SCAN's. The spectrum is of independent electrons on a finer mesh, with the empty bands raised by HSE06's shift. Tauc's line is fitted where α is 30,000 to 200,000 per cm, and no gap is given where it ends well below the cells' lowest transitions. The index is at 633 nm, from ε∞ in a finite field, with that spectrum's dispersion.", "check_against_measurements": {"summary": "Against measurements on dense films and bulk glasses of oxides and oxynitrides, this method's mean error, and its root-mean-square error in a change, were: density 1% low and 5% (45 cases); Young's modulus 18% low and 21% (29 cases); index 1% high and 3% (34 cases); dielectric constant κ 3% low and 37% (76 cases); Tauc gap 13% low and 23% (31 cases, and 1 with no value). Over amorphous materials of all sorts, they were 1% high and 2% for 50 bond lengths, and 1% high and 13% for 53 coordination numbers. No formation energy or thermal conductivity was compared.", "properties": {"density": {"bar": "met", "least_change_taken_as_resolved": "12%"}, "Young's modulus": {"bar": "missed, with an error in a change of 21% (23% among films), against a bar of 11% and 64% for predicting no change", "least_change_taken_as_resolved": "26%"}, "refractive index": {"bar": "missed, with an error in a change of 4.1% among films, against a bar of 3.5% and 19% for predicting no change", "least_change_taken_as_resolved": "7%"}, "dielectric constant κ": {"bar": "missed, with an error in a change of 37% (45% among films), against a bar of 15% and 90% for predicting no change", "least_change_taken_as_resolved": "57%"}, "Tauc gap": {"bar": "missed, with an error in a change of 23%, against a bar of 9% and 39% for predicting no change", "least_change_taken_as_resolved": "26%"}, "mean bond length": {"bar": "missed, with an error in a change of 2.7% among films, against a bar of 2% and 22% for predicting no change", "least_change_taken_as_resolved": "4%"}, "mean coordination number": {"bar": "missed, with an error in a change of 13% (15% among films), against a bar of 10% and 69% for predicting no change", "least_change_taken_as_resolved": "17%"}}}, "atoms_in_the_cell": {"K": 12, "O": 62, "Si": 28}, "density_g_per_cm3": 2.098, "youngs_modulus_gpa": 31.569, "mean_coordination": 4.75, "mean_bond_length_angstrom": 2.163, "formation_energy_ev_per_atom": -2.82, "static_dielectric_constant": 4.685, "refractive_index": 1.439, "tauc_gap_ev": 6.212, "bulk_modulus_gpa": 23.655, "shear_modulus_gpa": 12.355, "electronic_dielectric_constant": 2.046, "hse06_gap_between_levels_at_gamma_ev": 5.326, "failures": [], "structure_from_the_learned_potential": {"cubic_cell_side_angstrom": 12.144, "positions_angstrom": {"K": [[5.71, 6.575, 1.285], [8.512, 7.535, 3.131], [9.644, 0.118, 0.221], [7.198, 1.824, 9.658], [4.006, 9.003, 4.28], [11.239, 2.018, 9.08], [9.026, 5.184, 6.905], [11.967, 3.586, 4.75], [3.171, 12.074, 10.232], [5.469, 2.541, 4.599], [11.924, 6.948, 4.422], [1.459, 0.032, 2.29]], "O": [[11.05, 9.787, 1.608], [11.639, 5.444, 6.583], [8.522, 10.083, 11.044], [5.16, 7.794, 10.727], [7.893, 11.351, 8.787], [9.664, 5.079, 4.009], [6.03, 7.402, 3.915], [7.007, 4.957, 3.714], [4.512, 2.803, 11.813], [0.752, 0.01, 9.526], [4.592, 10.029, 12.046], [4.512, 5.184, 4.141], [2.811, 4.375, 0.829], [10.877, 8.789, 6.602], [0.596, 1.077, 4.533], [2.385, 6.92, 3.788], [8.146, 3.079, 5.025], [1.287, 6.496, 10.882], [4.051, 7.263, 6.676], [11.481, 1.612, 11.926], [10.195, 1.475, 5.187], [10.192, 8.269, 11.715], [3.407, 2.233, 2.116], [3.617, 10.713, 2.331], [10.306, 11.515, 9.65], [0.262, 4.121, 11.568], [9.115, 2.538, 7.45], [4.605, 0.384, 0.622], [7.784, 0.704, 5.995], [1.987, 2.198, 11.679], [2.203, 4.233, 3.461], [5.359, 12.072, 8.967], [8.774, 10.338, 5.88], [8.714, 10.448, 2.519], [7.791, 7.709, 10.348], [0.273, 4.826, 9.083], [9.491, 9.172, 8.747], [6.231, 6.886, 8.455], [11.245, 11.295, 5.793], [10.86, 11.838, 3.275], [1.65, 6.594, 7.825], [11.299, 7.153, 8.579], [12.051, 9.675, 8.871], [6.261, 10.84, 1.718], [0.817, 2.866, 1.715], [2.576, 8.873, 10.662], [6.146, 9.448, 9.009], [4.153, 5.235, 7.866], [7.819, 1.936, 0.058], [7.796, 8.123, 0.792], [6.221, 5.76, 6.107], [7.826, 0.736, 2.478], [5.945, 2.405, 1.911], [0.61, 8.292, 0.419], [2.482, 5.17, 5.794], [6.321, 10.79, 6.777], [10.472, 9.364, 4.136], [3.263, 7.601, 0.375], [2.623, 4.34, 10.343], [6.848, 11.141, 4.253], [11.843, 10.414, 11.375], [8.408, 3.266, 2.375]], "Si": [[11.413, 9.164, 0.147], [9.029, 10.517, 9.552], [5.276, 6.316, 7.304], [7.377, 11.355, 2.732], [3.037, 3.45, 11.619], [11.352, 0.418, 4.728], [2.944, 6.054, 7.059], [7.568, 2.118, 1.581], [4.66, 1.922, 1.071], [6.311, 10.975, 8.424], [6.371, 7.996, 9.64], [2.902, 5.524, 4.231], [1.835, 7.766, 11.674], [0.451, 2.617, 0.097], [8.437, 4.124, 3.767], [11.9, 11.018, 9.827], [1.091, 4.96, 10.467], [8.526, 8.505, 11.619], [10.333, 9.983, 5.666], [0.104, 5.981, 7.91], [7.455, 11.29, 5.756], [8.862, 1.958, 6.013], [10.959, 8.685, 8.24], [2.29, 3.448, 2.08], [10.282, 10.394, 2.872], [5.943, 5.943, 4.457], [4.701, 10.991, 1.254], [4.012, 8.662, 11.466]]}}, "structure_relaxed_by_dft": {"cubic_cell_side_angstrom": 12.116, "positions_angstrom": {"K": [[5.705, 6.54, 1.261], [8.503, 7.512, 3.138], [9.612, 0.085, 0.241], [7.149, 1.813, 9.649], [3.998, 9.022, 4.303], [11.207, 2.038, 9.067], [9.009, 5.189, 6.88], [11.943, 3.586, 4.733], [3.162, 12.036, 10.216], [5.418, 2.509, 4.609], [11.884, 6.919, 4.364], [1.429, 0.029, 2.235]], "O": [[11.028, 9.755, 1.607], [11.612, 5.458, 6.545], [8.487, 10.069, 11.029], [5.148, 7.759, 10.696], [7.865, 11.342, 8.772], [9.639, 5.075, 4.016], [6.018, 7.399, 3.895], [6.987, 4.944, 3.685], [4.513, 2.805, 11.784], [0.76, 0.033, 9.501], [4.574, 10.001, 12.012], [4.498, 5.172, 4.117], [2.794, 4.372, 0.815], [10.862, 8.772, 6.601], [0.616, 1.085, 4.509], [2.375, 6.931, 3.79], [8.111, 3.067, 5.01], [1.275, 6.457, 10.859], [4.047, 7.272, 6.662], [11.467, 1.55, 11.919], [10.17, 1.473, 5.171], [10.175, 8.259, 11.67], [3.408, 2.241, 2.112], [3.587, 10.691, 2.321], [10.281, 11.502, 9.64], [0.25, 4.073, 11.517], [9.095, 2.546, 7.438], [4.595, 0.382, 0.613], [7.766, 0.699, 5.994], [1.992, 2.175, 11.666], [2.186, 4.241, 3.451], [5.327, 12.061, 8.927], [8.765, 10.316, 5.865], [8.693, 10.405, 2.522], [7.785, 7.687, 10.331], [0.269, 4.806, 9.039], [9.459, 9.163, 8.731], [6.24, 6.883, 8.424], [11.24, 11.276, 5.783], [10.83, 11.812, 3.271], [1.644, 6.599, 7.816], [11.266, 7.136, 8.58], [12.02, 9.662, 8.869], [6.237, 10.808, 1.717], [0.81, 2.86, 1.714], [2.565, 8.835, 10.625], [6.128, 9.438, 9.015], [4.152, 5.242, 7.858], [7.811, 1.915, 0.053], [7.787, 8.109, 0.809], [6.207, 5.754, 6.078], [7.822, 0.721, 2.477], [5.946, 2.388, 1.915], [0.609, 8.26, 0.417], [2.487, 5.171, 5.787], [6.31, 10.739, 6.767], [10.473, 9.338, 4.134], [3.256, 7.564, 0.374], [2.616, 4.31, 10.297], [6.823, 11.112, 4.248], [11.83, 10.408, 11.363], [8.412, 3.251, 2.368]], "Si": [[11.396, 9.145, 0.143], [9.002, 10.509, 9.538], [5.273, 6.319, 7.28], [7.358, 11.316, 2.729], [3.031, 3.437, 11.586], [11.341, 0.428, 4.714], [2.94, 6.062, 7.049], [7.567, 2.103, 1.582], [4.659, 1.919, 1.069], [6.286, 10.955, 8.408], [6.368, 7.981, 9.623], [2.892, 5.528, 4.221], [1.831, 7.726, 11.643], [0.447, 2.584, 0.102], [8.417, 4.112, 3.758], [11.879, 11.013, 9.815], [1.08, 4.926, 10.427], [8.511, 8.489, 11.601], [10.326, 9.964, 5.66], [0.099, 5.978, 7.885], [7.437, 11.259, 5.748], [8.838, 1.956, 6.001], [10.929, 8.669, 8.24], [2.282, 3.448, 2.076], [10.263, 10.363, 2.87], [5.927, 5.934, 4.429], [4.682, 10.962, 1.246], [4.001, 8.629, 11.434]]}}, "run_times": ["melt and quench on the learned potential PET-MAD-S 1.6 (with VASP's single points, to correct its pressure), 6 runs (102 atoms): 4,562 to 8,726 s each on 4 vCPUs (AMD EPYC).", "r²SCAN+rVV10 relaxation in VASP, 6 runs (102 atoms): 651 to 1,297 s each on 16 vCPUs (AMD EPYC, Intel Xeon).", "r²SCAN response to a field in VASP, 4 runs (102 atoms): 1,361 to 2,521 s each on 16 vCPUs (AMD EPYC).", "r²SCAN+rVV10 force constants in VASP, 4 runs (102 atoms): 808 to 869 s each on 16 vCPUs (AMD EPYC).", "r²SCAN+rVV10 elastic constants in VASP, 6 runs (102 atoms): 963 to 1,626 s each on 16 vCPUs (AMD EPYC, Intel Xeon).", "HSE06 levels in VASP, 4 runs (102 atoms): 131 to 212 s each on 16 vCPUs (AMD EPYC, Intel Xeon).", "r²SCAN optical spectrum in VASP, 4 runs (102 atoms): 603 to 1,096 s each on 16 vCPUs (AMD EPYC)."]}